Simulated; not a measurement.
{"formula": "BaMo3O10", "space_group": "P2_1/c", "property": "point defect", "of": {"defect": "K on Ba's site"}, "method": {"name": "HSE06 supercell at one k-point, with the atoms held where r²SCAN left them after a search in PBEsol, and corrected for its size", "program": "VASP 6.6.1, with our DFT code for the band gap and the permittivities, and pydefect 0.10.1 for the correction"}, "notes": ["Charges from +3 to −1 were calculated, in a supercell of 112 atoms whose images lie 10.4 Å apart. There, at one mean-value k-point, away from Γ, VASP relaxed 18 defect structures with PBEsol, and then, with r²SCAN, the best at each charge that the defect held. A relaxation stops, often at its first step in the second functional, once it is predicted to gain under 4 meV more in the first or 8 meV in the second, and that gain is counted. One that runs out of steps may have up to 50 meV left. The size correction (after Kumagai and Oba) uses a static permittivity of 10 to 39 by axis.", "This K has no valence electron left to give once the defect's charge is −1, so at +3 the further holes are on the host's atoms. Only the nearest neighbours are listed, so longer bonds may be left out.", "In such a compound of Mo, HSE06's gap may be too wide as well as too narrow, and the levels' depths err with it.", "The remaining notes are on the crystal's structure and ground state.", "The gap in r²SCAN is typically 20 to 30% too narrow, by our tests."], "caution": "Some of these results are doubtful; see the notes after them.", "values": {"host_band_gap_eV": 3.76, "stable_charges": null, "transition_levels": [{"charges": "+3/-1", "above_valence_band_eV": null, "below_conduction_band_eV": null}]}, "structure": {"cell": {"a": 7.064, "b": 7.571, "c": 15.137, "beta": 106.35}, "sites": [["Ba", "4e", 0.1779, 0.1278, 0.3165], ["Mo", "4e", 0.2818, 0.137, 0.6002], ["Mo", "4e", 0.3296, 0.6473, 0.6348], ["Mo", "4e", 0.3479, 0.6276, 0.4148], ["O", "4e", 0.1069, 0.1468, 0.6607], ["O", "4e", 0.111, 0.6113, 0.6617], ["O", "4e", 0.1466, 0.1297, 0.4877], ["O", "4e", 0.189, 0.6152, 0.3066], ["O", "4e", 0.1961, 0.6359, 0.4909], ["O", "4e", 0.3439, 0.6128, 0.1195], ["O", "4e", 0.3663, 0.1205, 0.1149], ["O", "4e", 0.4332, 0.6394, 0.9157], ["O", "4e", 0.4318, 0.1128, 0.929], ["O", "4e", 0.4954, 0.135, 0.7577]], "relaxed_in": "r²SCAN", "starting_structure": "a calculated one from the Alexandria database"}, "ground_state": {"method": "r²SCAN", "program": "our DFT code", "energy_above_hull_meV_per_atom": 6, "magnetic_order": "none"}, "notes_on_the_results": {"notes": ["VASP then ran HSE06 on five of the defect's structures and on the perfect cell, with the atoms held. Those are the states that were stable in r²SCAN or might become so, and the hybrid hasn't tested any other charge. The valence-band top is the perfect cell's highest level, moved by r²SCAN's step from its k-point to the true top, and the gap of 3.8 eV is HSE06's by our DFT code.", "As the Fermi level rises through the gap, the defect's charge seems to go from +3 to −1. (+3/−1) isn't settled: at a charge of +2, its electron might trap itself in so polar a crystal, and no distortion that would trap it was calculated. Whatever that state's energy, the charges +3 and +1 cross 1.57 eV above the valence-band top and 2.19 eV below the conduction-band bottom. The charge of −1 may not be stable at all, since the state at a charge of +2 may lie lower.", "Counting from the valence-band top, the study from r²SCAN's energies, in the same gap, has (+3/−1) unsettled at 1.37 eV.", "At a charge of −1, it has 10 O at 2.68 to 3.30 Å, where Ba had 10 O at 2.66 to 3.24 Å. At a charge of +3, it has 9 O at 2.65 to 3.22 Å, where Ba had 10 O at 2.66 to 3.24 Å (of which 1 O is now 3.48 Å away), and lies 0.3 Å off the site, and one O atom has moved 1.9 Å off its site, and two O have formed a bond of 1.43 Å.", "At a charge of +3, HSE06 leaves a force of 2.0 eV/Å, net of any in the perfect cell, on an atom, so that state might gain up to some tenths of an eV by relaxing.", "These further numbers aren't settled. By HSE06's own states, at +3, +1, 0 and −1, (+3/−1) lies 1.45 eV above the valence-band top."], "on_the_method": {"known_error": "Only two deep acceptors' levels were checked, which were 0.06 and 0.13 eV deeper than measured."}}, "run_times": {"this_property": ["Our DFT code, r²SCAN single point (56 atoms, 18 k-points): 12 s on 16 vCPUs (AMD EPYC).", "Our DFT code, HSE06 single point with band energies (56 atoms, 18 k-points, bands at 2 k-points): 11 min on 32 vCPUs (AMD EPYC).", "Our DFT code, r²SCAN single point with band energies (56 atoms, 24 k-points, bands at 4 k-points): 20 s on 16 vCPUs (AMD EPYC).", "Our DFT code, r²SCAN DFPT Γ-point phonons, permittivity and Born charges with their ground state (56 atoms, 24 k-points, further k-points of its own for the field's response): 6.3 min on 16 vCPUs (AMD EPYC).", "pydefect, finite-size charge corrections, 32 runs: 2 to 7 s each on 4 vCPUs, summing to 1.9 min.", "Its runs, timed or not, include those on the perfect crystal, and the semilocal search for the defect's structures."]}}